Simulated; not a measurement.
{"formula": "BaGaSnH", "space_group": "P3m1", "property": "piezoelectric response", "method": {"name": "r²SCAN, from the Berry phases and stresses of strained cells, the Born charges and the vibrations at Γ, at 0 K", "program": "dft", "known_error": "In our tests of r²SCAN on three crystals like wurtzite, d₃₃ was 2 to 20% from the measured one, and a soft crystal's coefficients, or those whose electrons' and atoms' parts largely cancel, can be much further off."}, "notes": ["The H nuclei's zero-point motion is left out, and can change the response greatly where a hydrogen bond is short or a group of atoms turns easily.", "The coefficients are the independent ones of one domain, in Voigt's notation, with x along a and y in the plane of a and b. e is for a held strain, and d for a free crystal. Both change sign in the inverted crystal.", "The values leave out spin–orbit coupling.", "The remaining notes are on the crystal's structure and ground state.", "With spin–orbit coupling a gap in r²SCAN is usually too narrow, so it needn't be nearer the real one than the gap without."], "structure": {"cell": {"a": 4.561, "c": 5.387}, "sites": [["Ba", "1a", 0, 0, 0], ["Ga", "1b", "1/3", "2/3", 0.4172], ["Sn", "1c", "2/3", "1/3", 0.5419], ["H", "1b", "1/3", "2/3", 0.0985]], "relaxed_in": "r²SCAN", "starting_structure": "a calculated one from the Materials Project"}, "values": {"largest_longitudinal_e_C_per_m2": 0.46, "largest_longitudinal_d_pC_per_N": 11.1, "largest_shear_d_pC_per_N": 11.1, "size_of_hydrostatic_d_pC_per_N": 3.5, "largest_longitudinal_g_mV_m_per_N": 74.6, "largest_thickness_coupling_k2_percent": 2.6, "largest_shear_thickness_coupling_k2_percent": 2.1, "largest_clamped_film_e31f_C_per_m2": 0.44, "largest_harvesting_figure_GPa": 1.3, "e_C_per_m2": {"e15": 0.28, "e22": 0.08, "e31": -0.26, "e33": 0.46}, "d_pC_per_N": {"d15": 9.1, "d22": -0.6, "d31": -3.8, "d33": 11.1}, "elastic_constants_GPa": {"C11": 107, "C12": 21.4, "C13": 20.3, "C33": 55.1, "C44": 32.6, "C14": -14.2}}, "ground_state": {"method": "r²SCAN", "program": "dft", "energy_above_hull_meV_per_atom": 0, "magnetic_order": "none"}, "notes_on_the_results": {"notes": ["The longitudinal e is largest in size along c, at +0.46 C/m². Of that, +0.57 comes from the electrons with the atoms held, and −0.11 from the atoms' shifts, to which the vibration at 1228 cm⁻¹ (99% H, by kinetic energy) gives −0.39.", "A plate's most nearly longitudinal thickness vibration has a coupling k² of up to 2.6%, with the plate's normal along c. Along it, the static permittivity with the cell held is 16.0, and the stiffness against stretching is 55 GPa. A shear thickness vibration's k² is up to 2.1%, with the normal along (x, y, z) = (0.00, 0.59, 0.80). Its motion is along (x, y, z) = (0.00, −0.56, 0.83), with an e of 0.31 C/m² in size and a stiffness at zero field of 26.9 GPa. The static permittivity along that normal is 18.3.", "In a film that its substrate holds in the plane, the transverse coefficient e₃₁,f, which is the charge on its faces for a stretch in the plane, is up to 0.44 C/m² in size, with the film's normal along (x, y, z) = (0.00, 0.17, 0.99). With that normal, e₃₁,f is −0.44 C/m² for a stretch along (x, y, z) = (1.00, 0.00, 0.00), against −0.39 for one across that. Of the −0.44, −0.45 comes from the electrons with the atoms held, and +0.01 from the atoms' shifts. The harvesting figure e₃₁,f²/ε is up to 1.3 GPa, with the normal along (x, y, z) = (0.00, 0.13, 0.99), where the film's relative permittivity is 16.5.", "In size, the largest longitudinal d is 11.1 pC/N, along c. The largest voltage coefficient g of a plate with electrodes on its faces, which is d over the free crystal's permittivity, both along its normal, is 74.6 mV m/N, along c. The largest shear coefficient of any cut is 11.1 pC/N in size, with the field along (x, y, z) = (0.00, 0.78, 0.63), and the shear in a plane that contains the field. The hydrostatic coefficient, which is the polarisation that an equal pressure on all sides gives, is 3.5 pC/N in size. For a field along the polar axis, in whichever sense gives the larger result, the least of the three principal strain coefficients is −3.8 pC/N.", "The remaining notes are on the crystal's structure and ground state.", "At its size, the gap in r²SCAN is typically 20 to 40% too narrow, by our tests, and can be under half the real one."]}, "run_times": {"this_property": ["r²SCAN DFPT Γ-point phonons, permittivity and Born charges with their ground state (4 atoms, 448 k-points, 1,183-point k-mesh for the density and further k-points of its own for the field's response): 34 s on 16 vCPUs (AMD EPYC).", "r²SCAN single point with Berry-phase polarisation, 5 runs (4 atoms, 900 k-points): 22 to 46 s each on 4 vCPUs (AMD EPYC), summing to 3.2 min.", "Together these used 22 vCPU-minutes."]}}